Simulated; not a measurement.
{"formula": "Ba2CuOsO6", "space_group": "I4/mmm", "property": "electronic permittivity and Born charges", "method": {"name": "HSE06 perturbation theory, with the ions held, on the structure from r²SCAN", "program": "dft", "known_error": "In our tests of HSE06 on 15 magnetic insulators, beside four in which it gave no value or didn't finish, the electronic permittivity was typically 6% from the measured one, and no crystal's mean error was much over 10%, except in two compounds of Eu, whose values were 20 and 51% too high, but no tested crystal had a moment on a 4d or 5d metal."}, "notes": ["HSE06, or a U, can also open a gap in a crystal that is really a metal, and an insulator's response then doesn't apply to it.", "The remaining notes are on the crystal's structure and ground state.", "r²SCAN binds monovalent Cu in oxides too weakly against divalent Cu and the metal, by about 0.1 eV for each Cu atom in our test against measurement. So it makes Cu₂O unstable against CuO and Cu, though the real one is stable.", "Without a U, r²SCAN can turn an insulating oxide or halide with moments into a metal.", "The magnetic orders were compared without spin–orbit coupling, which is strong on Os, and can change which is lowest.", "r²SCAN can give a metal moments that are too large, or that the real one lacks, and can choose the wrong order."], "caution": "Some of these results are doubtful; see the notes after them.", "structure": {"cell": {"a": 5.57, "c": 8.592}, "sites": [["Ba", "4d", 0, 0.5, 0.25], ["Cu", "2a", 0, 0, 0], ["Os", "2b", 0, 0, 0.5], ["O", "4e", 0, 0, 0.2785], ["O", "8h", 0.2548, 0.2548, 0]], "relaxed_in": "r²SCAN", "starting_structure": "a calculated one from the Materials Project"}, "values": {"electronic_permittivity": null, "refractive_index": null, "principal_refractive_indices": null, "birefringence": null, "reflectance_below_the_gap": null, "electronic_polarisability_Å3_per_formula_unit": null, "electronic_permittivity_tensor": null, "born_charges_e": null}, "ground_state": {"method": "r²SCAN", "program": "dft", "energy_above_hull_meV_per_atom": 16, "magnetic_order": "ferromagnetic"}, "notes_on_the_results": {"notes": ["No permittivity is given. In HSE06 this magnet came out with no gap, or almost none. Its states weren't searched in that functional, so that needn't be the lowest.", "The crystal has no gap in r²SCAN, and a separate run found one of 0.81 eV in HSE06. That gap is from a start with the d or f orbitals filled another way, which ends 20 meV per atom below the usual start, with no atom moved. That gap is without spin–orbit coupling, which could narrow or close it. A run from such a start needn't keep the magnetic order.", "The remaining notes are on the crystal's structure and ground state.", "The crystal's relaxation began in space group I4/m with 10 atoms in the primitive cell, and ended within 0.03 Å of the higher symmetry of space group I4/mmm."]}, "run_times": {"this_property": ["HSE06 single point (10 atoms, 4×4×4 k-mesh, spin-polarised): 1.8 min on 16 vCPUs (AMD EPYC)."]}}